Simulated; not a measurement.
{"formula": "KNa2VBr6", "space_group": "R3", "property": "magnetic ground state among collinear orders", "method": {"name": "r²SCAN+U+rVV10 (U = 1 eV on V)", "program": "dft", "known_error": "On oxides and halides with a U in our tests, it told rightly whether a magnet has a net moment or is an antiferromagnet in 158 of 184, missed measured ordered moments by 0.3 μB on average, and gave an order to 10 of 11 that really have none. Its competing phases and elements may have used any of our builds. Put on one zero, their energies agreed within 0.13 meV per atom in nine of ten, but about one magnetic run in fifty ended in another state."}, "notes": ["The moments are spins alone, and a site's is that within a sphere whose radius is about 0.4 of its atom's shortest bond.", "In our tests on five chlorides and bromides, the gap in r²SCAN with a U was up to 1.5 eV too narrow."], "caution": "Some of these results are doubtful; see the notes after them.", "values": {"magnetic_order": "ferromagnetic", "kind_of_order_is_decided_in_this_method": false, "net_moment_μB_per_formula_unit": 2.0, "magnetisation_T": 0.078, "site_moments_μB": {"V": 1.86}, "list_of_orders": [{"order": "parallel spins", "energy_meV_per_magnetic_atom": 0}, {"order": "spins opposed in 2/3 of the V–V pairs at 7.25 Å and 1/3 at 7.76 Å", "energy_meV_per_magnetic_atom": 0.2}, {"order": "spins opposed in 2/3 of the V–V pairs at 7.25 Å and 2/3 at 7.76 Å", "energy_meV_per_magnetic_atom": 0.4}, {"order": "spins opposed in none of the V–V pairs at 7.25 Å and all at 7.76 Å", "energy_meV_per_magnetic_atom": 0.5}]}, "structure": {"cell": {"a": 7.25, "c": 19.616}, "sites": [["K", "3a", 0, 0, 0], ["Na", "3a", 0, 0, 0.189], ["Na", "3a", 0, 0, 0.7041], ["V", "3a", 0, 0, 0.5119], ["Br", "9b", 0.0398, 0.3691, 0.1064], ["Br", "9b", 0.0628, 0.6887, 0.2575]], "relaxed_in": "r²SCAN+U+rVV10 (U = 1 eV on V)", "starting_structure": "a calculated one from the Alexandria database"}, "ground_state": {"method": "r²SCAN+U+rVV10", "program": "dft", "energy_above_hull_meV_per_atom": 49}, "notes_on_the_results": {"notes": ["By their coarse meshes of k-points, the list's energies can be several meV off.", "The magnetic order is undecided, since the lowest states are too close to rank with confidence. One of them has opposed spins and no net moment, and the values are for another. The spins lie 7.3 Å or more apart and hardly couple, so they would be paramagnetic at all but the lowest temperatures.", "This is the lowest state found from five collinear starts. The list's distances and energies, per V, are from rougher runs with fewer k-points, on the structure relaxed from parallel spins. With the full k-points, and relaxed only where that promised a gain, the best other state lies 0.2 meV per V higher. The gap depends on the order: in r²SCAN+U+rVV10 and on the same k-points, another state, with opposed spins and no net moment, has a gap that is 0.11 eV wider. The list leaves out the state without moments, which lies at +1980.", "The electrons with a U may settle in several states, and this is the lowest that a search found in this cell."]}}